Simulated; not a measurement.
{"formula": "Na5MoO4N", "space_group": "Cmcm", "property": "Seebeck coefficient against doping and temperature", "of": {"carriers": "electrons"}, "method": {"name": "Boltzmann equation at a constant relaxation time, on HSE06's bands with spin–orbit coupling", "program": "The DFT code and BoltzTraP2 26.3.1", "known_error": "In our only tests with gaps over 1 eV in r²SCAN, on three oxides and TiCoSb, whose gaps reach 2.2 eV, it fell short of all 14 measured coefficients, typically by a third. Our tests had bands that were fitted to HSE06's levels at fewer k-points. Our checks add no k-points between the lines that a note describes, so a value can occasionally be off by several times what they show, above all where many bands cross near an edge, as in a supercell."}, "notes": ["Each mass is that of one parabolic band with as many electrons and the same conductivity or Seebeck coefficient.", "The values without an axis are for grains of all orientations side by side.", "While one sign of carrier conducts, the coefficient depends on how the relaxation time changes with energy, and not on its length. The second set of values has scattering in proportion to the density of states, which in doped crystals missed measurements by more, nearly always falling short, and sometimes had the wrong sign.", "The highest power factor is sought among the dopings of 10¹⁷ to 10²¹ per cm³ that give the coefficient the carriers' own sign, and leave the Fermi level within 0.5 eV of the gap.", "Doping only moves the Fermi level in the static crystal's bands, which is crude at 10²¹ per cm³. Phonon drag and polarons are left out, and whether the crystal can be so doped or so heated isn't calculated.", "The remaining notes are on the crystal's structure and ground state.", "The gap in r²SCAN is typically 20 to 30% too narrow, by our tests."], "values": {"net_doping_per_cm3": [1e+18, 1e+19, 1e+20, 1e+21], "seebeck_coefficient_microvolt_per_K": {"300 K": [-640, -442, -250, -91], "600 K": [-726, -528, -331, -141], "900 K": [-761, -563, -364, -166]}, "seebeck_coefficient_with_scattering_by_density_of_states_microvolt_per_K": {"300 K": [-576, -378, -186, -26], "600 K": [-665, -467, -270, -81], "900 K": [-713, -514, -316, -119]}, "seebeck_coefficient_by_axis_microvolt_per_K": {"a": {"300 K": [-628, -430, -236, -66], "600 K": [-702, -504, -306, -111], "900 K": [-737, -539, -340, -139]}, "b": {"300 K": [-641, -443, -251, null], "600 K": [-722, -524, -326, null], "900 K": [null, null, null, null]}, "c": {"300 K": [-649, -451, -259, -105], "600 K": [-740, -542, -345, -156], "900 K": [-774, -575, -377, -178]}}, "conductivity_over_relaxation_time_1e18_per_ohm_m_s": {"300 K": [0.0098, 0.098, 0.94, 7.0], "600 K": [0.006, 0.06, 0.58, 4.7], "900 K": [0.0039, 0.039, 0.38, 3.2]}, "conductivity_over_relaxation_time_by_axis_1e18_per_ohm_m_s": {"a": {"300 K": [0.012, 0.12, 1.1, 7.2], "600 K": [0.0062, 0.062, 0.6, 4.3], "900 K": [0.0036, 0.036, 0.35, 2.7]}, "b": {"300 K": [0.002, 0.02, 0.19, 1.5], "600 K": [0.0012, 0.012, 0.12, null], "900 K": [null, null, null, null]}, "c": {"300 K": [0.016, 0.16, 1.5, 12], "600 K": [0.011, 0.11, 1.0, 8.8], "900 K": [0.0073, 0.073, 0.72, 6.3]}}, "fermi_level_above_the_conduction_band_bottom_eV": {"300 K": [-0.13, -0.07, -0.01, 0.08], "600 K": [-0.33, -0.21, -0.09, 0.05], "900 K": [-0.56, -0.38, -0.2, -0.01]}, "conductivity_mass_in_electron_masses": {"300 K": [2.9, 2.9, 3.0, 4.0], "600 K": [4.7, 4.7, 4.8, 6.0], "900 K": [7.2, 7.3, 7.4, 8.7]}, "seebeck_mass_in_electron_masses": {"300 K": [3.1, 3.1, 3.1, 3.2], "600 K": [3.0, 3.0, 3.0, 2.8], "900 K": [2.7, 2.6, 2.6, 2.4]}, "highest_power_factor_over_relaxation_time_1e10_W_per_m_K2_s": {"300 K": 7.3, "600 K": 10, "900 K": 9.3}, "doping_at_that_power_factor_per_cm3": {"300 K": 3e+20, "600 K": 6e+20, "900 K": 7e+20}, "seebeck_coefficient_at_that_power_factor_microvolt_per_K": {"300 K": -157, "600 K": -187, "900 K": -199}, "gap_of_these_bands_eV": 4.09}, "structure": {"cell": {"a": 9.766, "b": 5.772, "c": 10.647}, "sites": [["Na", "4a", 0, 0, 0], ["Na", "8e", 0.3095, 0, 0], ["Na", "8g", 0.1883, 0.142, 0.25], ["Mo", "4c", 0, 0.7082, 0.25], ["O", "16h", 0.1376, 0.1958, 0.6274], ["N", "4c", 0, 0.4069, 0.25]], "relaxed_in": "r²SCAN", "starting_structure": "a calculated one from the Materials Project"}, "ground_state": {"method": "r²SCAN", "program": "dft", "energy_above_hull_meV_per_atom": 0, "magnetic_order": "none"}, "notes_on_the_results": {"notes": ["HSE06's levels were calculated at every k-point. A rough fit to them, from r²SCAN's bands, served only to choose the first of those k-points.", "The bands have a gap of 4.09 eV, against a gap of 2.96 eV in r²SCAN with spin–orbit coupling.", "Within 0.3 eV of their bottom, the conduction bands have minima at the zone-boundary point k = (1, 0, 0) (one valley). Here k is in the reciprocal axes of the conventional cell. Valleys with a barrier of under 15 meV between them count as one. Where two bands cross, the interpolation can make the crossing look like a valley.", "The sums count the calculated bands' states within 1.2 eV of the band edges, with BoltzTraP2's limit on the Fermi function's argument (fd._FD_XMAX) set to 60. For the second set, our script finds the mean squared velocity at each energy in bins of 0.005 meV, on up to eight randomly shifted k-meshes.", "BoltzTraP2 interpolated the bands from 217 k-points that symmetry leaves distinct, and misses further points near the edges by about 1 meV. The crystal's lattice planes lie up to 10.6 Å apart, so each k-point near a band edge was put on a line of 12 across the zone, at right angles to those planes. As a check, the sums were repeated with lines of half as many, and with a Fourier series that is smoother from one line to the next, each time with other random shifts. That changes the given tables of Seebeck coefficients and conductivities by 5% or less, with a coefficient's size taken as at least 86 μV/K and at most 500. Any that it changes by over 5%, or doesn't give, is null, as is an axis's coefficient wherever its conductivity is. So is any mass or power factor that rests on one, or itself changes by over 10%, or whose best doping isn't settled."]}, "run_times": {"this_property": ["r²SCAN+SOC single point with band energies, 4 runs (22 atoms, 32 k-points): from 14 s (bands at 8 k-points) to 32 s (bands at 77 k-points) on 16 vCPUs (AMD EPYC), summing to 85 s.", "Gaussian-process model of a hybrid's correction to the bands, 4 runs: 1 to 2 s each on 4 vCPUs (Intel Xeon), summing to 7 s.", "HSE06+SOC single point with band energies, 6 runs (22 atoms, 18 k-points, light settings): from 45 s to 66 s (both of those: bands at 6 k-points) on 32 vCPUs, summing to 5.5 min.", "HSE06+SOC single point with band energies, 5 runs (22 atoms, 18 k-points, light settings): from 5.9 min (bands at 49 k-points) to 13 min (bands at 53 k-points) on 32 vCPUs (Intel Xeon), summing to 47 min.", "BoltzTraP2, band interpolation and Boltzmann transport, 3 runs (22 atoms, 18 bands): from 21 s (116 irreducible k-points) to 25 s (217 irreducible k-points) on 4 vCPUs (AMD EPYC), summing to 69 s.", "BoltzTraP2, band interpolation and search for valleys (22 atoms, 18 bands, 69 irreducible k-points): 3 s on 4 vCPUs (AMD EPYC).", "Together these used 28 vCPU-hours."]}}